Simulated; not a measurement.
{"formula": "GeO2", "space_group": "P4_2/mnm", "property": "the elastic constants, and the bulk, shear and Young's moduli", "method": {"name": "small strains, starting from the crystal as relaxed in PBEsol", "program": "our DFT code", "run_in": "PBEsol", "as_run": ["Our DFT code strained the relaxed crystal, in PBEsol."], "by_quantity": ["bulk modulus: PBEsol, Hill's mean"], "in_general": "The cell is strained slightly along each independent direction, its atoms are relaxed, and the elastic constants are read from the stresses, in the ground state's own method and magnetic order. The moduli are Hill's means for a dense polycrystal at 0 K. They say how a perfect crystal gives at first, and nothing of when it yields or breaks. Our DFT code, VASP or ABINIT gives the forces and stresses, and our own scripts fit the constants to them. Outside our DFT code they also relax the atoms, and they correct VASP's stress for its cutoff."}, "notes": ["Our DFT code strained the relaxed crystal, in PBEsol."], "structure": {"cell": {"a": 4.428, "c": 2.884}, "sites": [["Ge", "2a", 0, 0, 0], ["O", "4f", 0.3063, 0.3063, 0]], "relaxed_in": "PBEsol", "starting_structure": "a measured one from the Crystallography Open Database"}, "values": {"bulk_modulus_in_GPa": 229, "shear_modulus_in_GPa": 132, "Young's_modulus_in_GPa": 332}, "notes_on_the_results": {"notes": ["Elastic constants in GPa (atoms relaxed under strains of about 1%, x along a and y in the plane of a and b): C₁₁ = 291, C₁₂ = 172, C₁₃ = 167, C₃₃ = 536, C₄₄ = 142, C₆₆ = 244.", "A polycrystal, by Hill's mean: bulk modulus 229 GPa, shear modulus 132 GPa, Young's modulus 332 GPa, Poisson's ratio 0.26."]}, "run_times": {"this_calculation": ["Our DFT code, PBEsol relaxation in a fixed cell for the elastic constants, 5 runs (6 atoms, 300 k-points): from 2 s (1 step) to 12 s (4 steps) on 4 vCPUs, summing to 29 s."]}}